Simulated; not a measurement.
{"formula": "YPSe3S", "space_group": "P-1", "property": "dielectric response", "method": {"name": "r²SCAN perturbation theory for the field, and r²SCAN+rVV10 finite displacements for the vibrations, at 0 K", "program": "dft", "known_error": "In our tests against measurements, in r²SCAN, electronic permittivities of main-group and closed-shell compounds were typically 4% too high (65 crystals), and static ones under 20 were 4% off (85, mostly measured at room temperature)."}, "notes": ["The indices and the reflectance, at normal incidence, hold well below the gap and above the vibrations, and the polarisability is by Clausius and Mossotti's relation. A single permittivity is a mean over directions, and the single index and the reflectance follow from the mean electronic permittivity. The principal indices are listed lowest first, and the birefringence is their spread.", "Tensors have x along a and y in the plane of a and b, and a Born tensor is that of the atom at its site's listed position, with a row for each direction of the field. An element's sites are numbered in the structure's order.", "The listed frequencies are harmonic, at Γ and transverse, with each degenerate set given once. Stability away from Γ wasn't calculated.", "The remaining notes are on the crystal's structure and ground state.", "The gap in r²SCAN+rVV10 is typically 20 to 30% too narrow, by our tests."], "structure": {"cell": {"a": 6.57, "b": 6.746, "c": 7.033, "alpha": 87.66, "beta": 87.79, "gamma": 84.62}, "sites": [["Y", "2i", 0.2059, 0.2075, 0.0619], ["P", "2i", 0.2987, 0.7579, 0.7956], ["Se", "2i", 0.104, 0.5129, 0.7518], ["Se", "2i", 0.3791, 0.7676, 0.1005], ["Se", "2i", 0.4315, 0.2573, 0.3902], ["S", "2i", 0.0945, 0.0055, 0.7461]], "relaxed_in": "r²SCAN+rVV10", "starting_structure": "a calculated one from the Open Quantum Materials Database"}, "values": {"static_permittivity": 8.85, "electronic_permittivity": 5.86, "ionic_permittivity": 2.98, "refractive_index": 2.42, "principal_refractive_indices": [2.239, 2.454, 2.562], "birefringence": 0.323, "reflectance_below_the_gap": 0.173, "electronic_polarisability_Å3_per_formula_unit": 22.9, "static_permittivity_tensor": [[11.0, -0.07, -0.36], [-0.07, 9.68, 0.53], [-0.36, 0.53, 5.85]], "electronic_permittivity_tensor": [[6.52, 0.02, -0.24], [0.02, 5.95, 0.27], [-0.24, 0.27, 5.13]], "born_charges_e": [{"site": "Y", "mean": 3.27, "tensor": [[4.31, 0.09, -0.16], [-0.11, 3.39, 0.11], [0.14, 0.26, 2.12]]}, {"site": "P", "mean": 2.29, "tensor": [[3.16, 0.13, -0.25], [0.24, 2.27, 0.34], [-0.56, 0.23, 1.44]]}, {"site": "Se1", "mean": -1.41, "tensor": [[-1.65, -0.21, 0.22], [-0.31, -1.89, 0.17], [0.15, -0.02, -0.68]]}, {"site": "Se2", "mean": -1.38, "tensor": [[-1.96, 0.11, 0.06], [0.02, -1.32, -0.28], [0.1, -0.26, -0.85]]}, {"site": "Se3", "mean": -1.21, "tensor": [[-2.04, -0.2, 0], [-0.13, -0.47, -0.11], [0.11, -0.05, -1.13]]}, {"site": "S", "mean": -1.57, "tensor": [[-1.82, 0.08, 0.13], [0.29, -1.99, -0.23], [0.05, -0.15, -0.89]]}], "infrared_active_frequencies_cm-1": [60, 83, 113, 127, 145, 150, 157, 167, 186, 227, 252, 281, 428, 463, 516], "permittivity_that_each_adds": [0.22, 0.11, 0.14, 0.12, 0.21, 0.5, 0.46, 0.21, 0.22, 0.25, 0.12, 0.02, 0.18, 0.1, 0.13], "other_optical_frequencies_cm-1": [73, 76, 79, 94, 101, 105, 118, 140, 145, 166, 172, 186, 228, 251, 278, 431, 461, 523], "highest_polar_longitudinal_frequency_cm-1": 533}, "ground_state": {"method": "r²SCAN+rVV10", "program": "dft", "energy_above_hull_meV_per_atom": 1, "magnetic_order": "none"}, "notes_on_the_results": {"notes": ["Light that passes straight through the layers has indices of 2.435 and 2.552, which differ by 0.117.", "For a field straight across the layers the static permittivity is 5.85. Of the 2.98 that the ions add to the mean permittivity, 0.50 comes from the vibration at 150 cm⁻¹ (kinetic energy 43% Se and 42% Y), 0.46 from that at 157 cm⁻¹ (52% Y, 29% Se and 14% S) and 0.25 from that at 227 cm⁻¹ (59% S, 21% Y and 18% Se). The lowest vibration that adds 0.1 or more is at 60 cm⁻¹ (78% Se and 15% Y), and adds 0.22. The polar vibrations' mean frequency, weighted by what each adds and taken over inverse squares, is 133 cm⁻¹.", "The lowest optical vibration's kinetic energy is 78% Se and 15% Y, and the highest one's 63% P and 33% S.", "The structure's symmetry forbids piezoelectricity."]}, "run_times": {"this_property": ["r²SCAN+rVV10 finite-difference Γ-point phonons with their ground state (12 atoms, 48 k-points): 3.1 min on 16 vCPUs (AMD EPYC).", "r²SCAN DFPT permittivity and Born charges with their ground state (12 atoms, 48 k-points, further k-points of its own for the field's response): 46 s on 16 vCPUs (AMD EPYC).", "Together these used 62 vCPU-minutes."]}}